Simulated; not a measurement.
{"film": "amorphous In–Ga oxide (In:Ga = 1:2)", "defect": "an oxygen vacancy", "method": "Plane-wave PAW DFT in VASP 6.6.1, with the potentials In_d, Ga_d_GW, Zn, O and H, at 450 eV, in a periodic amorphous cell of about 72 metal atoms, made self-consistent at the one k-point (¼, ¼, ¼). Each run begins with a rough one in PBEsol, which in a charged cell gives a BRMIX warning, as it starts from neutral atoms. Every run is a single point at a structure that r²SCAN relaxed in our DFT code, in a cell that a learned potential had quenched. A defect's structure is a minimum from a search about one site. It needn't be the lowest there, nor its charge the stable one. The cell has one defect for about 100 O, and a uniform background cancels any charge. Its O are matched to the perfect film's by the least movement, which also names any vacant site, and a distance from the defect is from the nearest of that site and its H. The O K edge is the absorption of X-rays by one O's 1s electron, in the dipole approximation, as the mean of three polarisations. The cell is made self-consistent, without spin, with a whole 1s electron or half of one taken from that O and from the cell, in the meta-GGA r²SCAN or LAK. With that density held, the empty levels are found at four special k-points. A line's energy is its level, plus the cost in total energy of the whole hole in the same functional, plus one constant for each method, which puts crystalline ZnO's highest peak at 537.6 eV, the median of seven published spectra, which span 1.1 eV. Lines are Gaussians, 1 eV wide at half height, and there are no vibrations or excitations of a second electron. Everything is for 528 to 548 eV. The edge is where the cross-section first reaches 0.25 Mb, the mean energy is weighted by it, and a peak is a maximum that stands out by 3% of the highest. An initial-state shift is the depth of r²SCAN's 1s level with no hole, less the mean in the perfect cell. For that, the levels of the half of the atoms that lie furthest from the defect are aligned with the perfect cell's. The O is the hydroxyl's, or at a vacancy the one within 4 Å whose level the vacancy changes most, up or down. It's compared with the O at the same site of the perfect film. A film's spectrum would be the mean over all its O. In, Ga and Zn count as bonded to O within 2.65, 2.35 and 2.5 Å, and to H within 2.45, 2.2 and 2.25, and H to O within 1.3.", "film's_making": "The film is modelled by 8 cubic, periodic and stoichiometric cells of 180 atoms, with no surface and no hydrogen of their own. A learned potential cooled each from a melt, at 10 K/ps from 1,900 to 700 K, at no pressure. r²SCAN relaxed the cells to zero pressure, though a cube keeps a shear stress of about 1 GPa, and aged them: it put a vacancy (neutral, and +2) or a proton at each O, or a hydride beside each metal atom, relaxed, undid that and relaxed again, and kept any form that was over 0.04 eV lower with no O–O or metal–metal bond. A wider search can still find lower ones. A sputtered or ALD film isn't made so, and its structure may differ.", "known_errors": "At three sites in r²SCAN with a whole hole, a 3×3×3 mesh in place of the four k-points changed the cross-section by 1% on average, and moved the edge and peaks by at most 0.1 eV, though a faint peak can come or go. No larger cell was tried, and no second code has repeated a spectrum.", "lab_check": "Six measured peaks of crystalline β-Ga₂O₃, In₂O₃ and Mg(OH)₂ were compared with our nearest ones. On the scale that we had fixed beforehand, from the highest peaks of ZnO and MgO, r²SCAN's with a whole hole were 1.0 eV off on average, or 30% of the peaks' spacing, which misses our bar of 15%. That matched different peaks of MgO, so after seeing the spectra we set the scale here on ZnO alone. On it the miss is 0.5 eV (15%) with a whole hole in either functional, which is no fresh test. Half a hole does as well on the oxides, but gives no separate first peak in the hydroxide. The heights weren't checked, and we found no measured spectrum of a film like these or of a defect.", "series": "O K edges: oxygen vacancies in amorphous In–Ga oxide (In:Ga = 1:2)", "cell": {"name": "cell 4, site 120", "atoms_with_no_defect": "In24 Ga48 O108", "side_Å": 13.1, "film's_density_g/cm³": 5.82}, "charge": "0", "metals_about_the_vacant_site_in_the_perfect_film": "Ga3", "atoms_within_4_Å_of_the_defect_or_described_below,_by_their_numbers_in_this_cell,_xyz_in_Å": "the vacant site: 0.00 0.00 0.00; Ga 37: -0.20 0.66 -1.47; Ga 32: -0.09 1.28 1.12; Ga 48: 1.00 -2.02 0.51; O 165: 2.37 -0.87 -0.18; O 92: -1.11 -0.69 -2.46; Ga 57: 2.64 0.84 -0.78; O 77: -1.73 0.86 2.16; O 151: 0.28 -2.63 -1.20; O 124: 1.46 1.11 -2.26; O 86: 1.24 -1.00 2.45; O 142: 2.07 2.25 0.19; O 162: -0.53 -2.66 1.49; Ga 51: -1.51 -2.27 -1.54; O 168: -1.19 2.86 0.68; O 152: -1.37 1.96 -2.13; O 130: 0.87 1.91 2.59; O 103: -3.42 0.47 -0.19; Ga 39: -2.85 1.90 0.90; O 148: -2.66 -2.55 -0.13; Ga 49: 0.02 -2.16 3.18; Ga 63: -3.18 1.40 -1.83", "O": "atom 162", "is": "the most changed O within 4 Å", "neighbours_(and_how_many_O_each_metal_has)": "Ga at 1.85 Å (4 O), Ga at 1.93 Å (5 O), Ga at 1.93 Å (5 O)", "from_the_defect_Å": 3.09, "in_the_perfect_film": "Ga at 1.84 Å (4 O), Ga at 1.92 Å (5 O), Ga at 1.98 Å (6 O)", "moved_from_there_Å": 0.05, "initial-state_shift_in_r²SCAN_eV": 0.04, "of_which_the_change_from_the_perfect_film_eV": 0.3, "absorption_in_the_perfect_film": {"cross-section_in_Mb_at_every_0.5_eV_from_528_eV": {"r²SCAN, whole hole": "0.00 0.00 0.00 0.00 0.00 0.00 0.01 0.04 0.09 0.17 0.33 0.62 0.99 1.27 1.14 0.97 0.91 0.83 0.78 0.76 0.70 0.63 0.63 0.66 0.68 0.66 0.67 0.60 0.47 0.39 0.38 0.41 0.43 0.44 0.44 0.43 0.40 0.35 0.33 0.32 0.31", "r²SCAN, half a hole": "0.00 0.00 0.00 0.00 0.00 0.01 0.03 0.06 0.09 0.16 0.26 0.39 0.66 1.03 1.18 1.09 0.99 0.97 0.96 0.94 0.88 0.82 0.79 0.81 0.82 0.84 0.90 0.80 0.63 0.54 0.53 0.51 0.50 0.54 0.56 0.53 0.46 0.41 0.38 0.37 0.39", "LAK, whole hole": "0.00 0.00 0.00 0.00 0.00 0.00 0.01 0.05 0.10 0.17 0.34 0.64 1.00 1.25 1.18 1.03 0.88 0.77 0.74 0.70 0.63 0.58 0.60 0.63 0.64 0.62 0.63 0.57 0.47 0.40 0.39 0.42 0.43 0.43 0.43 0.41 0.38 0.34 0.32 0.30 0.30"}, "peaks_in_eV_(and_Mb)": {"r²SCAN, whole hole": "534.6 (1.28), 539.9 (0.68), 545.1 (0.44)", "r²SCAN, half a hole": "535.0 (1.18), 541.0 (0.90), 545.0 (0.56)", "LAK, whole hole": "534.6 (1.26), 539.8 (0.64), 544.1 (0.43)"}, "edge_eV": {"r²SCAN, whole hole": 532.8, "r²SCAN, half a hole": 532.95, "LAK, whole hole": 532.77}, "mean_energy_eV": {"r²SCAN, whole hole": 538.92, "r²SCAN, half a hole": 539.39, "LAK, whole hole": 538.87}}, "absorption_with_the_defect": {"cross-section_in_Mb_at_every_0.5_eV_from_528_eV": {"r²SCAN, whole hole": "0.00 0.00 0.00 0.00 0.00 0.00 0.00 0.03 0.13 0.33 0.49 0.63 0.83 1.00 0.98 0.93 0.91 0.91 0.87 0.83 0.75 0.64 0.59 0.55 0.52 0.52 0.56 0.62 0.59 0.48 0.42 0.42 0.44 0.45 0.46 0.50 0.49 0.43 0.36 0.35 0.36", "r²SCAN, half a hole": "0.00 0.00 0.00 0.00 0.00 0.00 0.02 0.05 0.15 0.31 0.44 0.49 0.61 0.89 0.98 0.91 0.91 0.97 1.04 1.07 0.97 0.87 0.80 0.70 0.64 0.63 0.68 0.76 0.70 0.60 0.57 0.56 0.53 0.52 0.58 0.64 0.58 0.47 0.42 0.42 0.44", "LAK, whole hole": "0.00 0.00 0.00 0.00 0.00 0.00 0.01 0.03 0.15 0.34 0.50 0.66 0.84 0.98 0.99 0.98 0.90 0.84 0.81 0.77 0.69 0.60 0.56 0.52 0.48 0.48 0.52 0.58 0.56 0.48 0.44 0.44 0.45 0.45 0.45 0.48 0.46 0.41 0.36 0.35 0.35"}, "peaks_in_eV_(and_Mb)": {"r²SCAN, whole hole": "534.7 (1.01), 541.6 (0.63), 545.7 (0.51)", "r²SCAN, half a hole": "534.9 (0.99), 537.3 (1.07), 541.5 (0.76), 545.5 (0.64)", "LAK, whole hole": "534.8 (1.00), 541.6 (0.58), 545.6 (0.48)"}, "edge_eV": {"r²SCAN, whole hole": 532.31, "r²SCAN, half a hole": 532.32, "LAK, whole hole": 532.26}, "mean_energy_eV": {"r²SCAN, whole hole": 539.08, "r²SCAN, half a hole": 539.5, "LAK, whole hole": 539.03}}, "change_from_the_perfect_film_eV": {"edge": {"r²SCAN, whole hole": -0.49, "r²SCAN, half a hole": -0.63, "LAK, whole hole": -0.5}, "mean energy": {"r²SCAN, whole hole": 0.16, "r²SCAN, half a hole": 0.1, "LAK, whole hole": 0.16}}, "run_times": ["r²SCAN ground state, with core levels and field gradients, in VASP, 2 runs (179 to 180 atoms): 700 to 738 s each on 16 vCPUs (AMD EPYC, Intel Xeon).", "r²SCAN single point with a core hole, and its absorption at that density, in VASP, 2 runs (179 to 180 atoms): 2,033 to 4,227 s each on 16 vCPUs (AMD EPYC, Intel Xeon).", "r²SCAN single point with half a core hole, and its absorption at that density, in VASP, 2 runs (179 to 180 atoms): 2,495 to 3,551 s each on 16 vCPUs (AMD EPYC).", "LAK single point with a core hole, and its absorption at that density, in VASP, 2 runs (179 to 180 atoms): 1,932 to 2,539 s each on 16 vCPUs (AMD EPYC).", "LAK ground state, with core levels and field gradients, in VASP, 2 runs (179 to 180 atoms): 792 to 820 s each on 16 vCPUs (Intel Xeon)."]}